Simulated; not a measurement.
{"formula": "Ti2GeSi3", "space_group": "C222_1", "property": "barrier to an atom's migration", "of": {"atom": "Si", "mechanism": "vacancy", "path": "the easiest that leads in all three directions"}, "method": {"name": "r²SCAN in a supercell, on paths from nudged elastic bands in the learned potential PET-MAD", "program": "The DFT code, with UPET 0.3.1 and ASE 3.30 for the paths", "known_error": "For vacancies in eight pure metals in our tests, plain r²SCAN missed measured barriers by 0.12 eV on average."}, "notes": ["The barrier is the least energy, above the lowest form of one isolated vacancy, at which the hops that were found join into one network in three directions. The energy to make the vacancy, its binding to other defects, and zero-point motion are left out.", "The supercell has 48 atoms and repeats every 9.6 Å, with the crystal's lattice held. The vacancy is neutral, since the crystal is a metal.", "The potential's own values and the size corrections come from structures that the learned potential PET-MAD relaxed and DFT didn't. The potential was trained on r²SCAN.", "Each energy has its own size correction, for the strain between the defect and its periodic copies, which the potential finds in a cell of 288 atoms.", "An element's sites are numbered in the order in which the structure lists them.", "Fixed settings of the search for hops, unless a run says otherwise: BFGS relaxes the defect's forms to 0.015 eV/Å or for 150 steps, whichever comes first. A band starts with 5 to 9 images between its ends, and has springs of 1 eV/Å² and the improved tangent. FIRE moves it to 0.3 eV/Å or for 25 steps, and then, with its top image climbing and looser limits for the others, to 0.04 eV/Å or for 80 steps. A band that passes a resting place is split there. A top image that hasn't settled is then moved on its own, by BFGS. A hop is given up if its ends relax to other places, if over 0.12 eV/Å is left on its top image, or if an atom jumps over 2.2 Å between images. In a larger cell BFGS relaxes each form and saddle to 0.01 eV/Å or for 110 steps, with a saddle kept from moving along its band. Any band still running 120 minutes into the search is stopped, and so is any relaxation at 180 minutes.", "Fixed settings of DFT's correction of a hop: it takes up to 10 quasi-Newton steps, which start from the potential's force constants and move no atom over 0.2 Å. They end once the next is predicted to change the energy by under 0.02 eV, or 0.06 after the last that is allowed, and that change is added. A saddle whose first forces reach 0.15 eV/Å (rms) is also tested by a step off it, if any step is left."], "caution": "Some of these results are doubtful; see the notes after them.", "structure": {"cell": {"a": 4.843, "b": 8.335, "c": 8.581}, "sites": [["Ti", "4a", 0.2472, 0, 0], ["Ti", "4b", 0, 0.751, 0.25], ["Ge", "4b", 0, 0.4146, 0.25], ["Si", "4b", 0, 0.0873, 0.25], ["Si", "8c", 0.244, 0.1638, 0.4968]], "relaxed_in": "r²SCAN", "starting_structure": "an ordered model of a disordered alloy, made by putting other elements into a structure from the Materials Project or the Crystallography Open Database and relaxing it with the learned potential PET-OMat"}, "values": {"barrier_in_all_three_directions_eV": 0.78, "hops_calculated_in_DFT": [{"between": "Si2 and Si2", "length_Å": 2.73, "direction": "along b", "saddle_above_the_lowest_form_eV": 0.44}, {"between": "Si1 and Si2", "length_Å": 2.51, "saddle_above_the_lowest_form_eV": 0.78}], "neighbours_of_the_moving_atom": {"at_the_limiting_saddle": "2 Ti at 2.45 to 2.49 Å, 2 Ge at 2.66 Å and 2 Si at 2.72 Å", "nearest_other_atom_there": "Ti at 3.28 Å", "nearest_Ti_there_had_they_not_moved": "2.31 to 2.39 Å", "nearest_Ti_when_it_is_on_its_lattice_site": "5 at 2.56 to 2.82 Å"}, "size_correction_in_the_barrier_eV": 0.02, "by_the_learned_potential_alone": {"barrier_in_all_three_directions_eV": 0.68, "energies_along_the_limiting_hop_without_size_correction_eV": [0.0, 0.22, 0.51, 0.62, 0.67, 0.42, 0.16], "limiting_hop_bows_by_Å": 0.0}}, "ground_state": {"method": "r²SCAN", "program": "dft", "energy_above_hull_meV_per_atom": 65, "magnetic_order": "none"}, "notes_on_the_results": {"notes": ["As the potential relaxes it, without DFT, the vacancy is lowest at Si1. It is 0.16 eV higher at Si2.", "The path also needs 1 other kind of hop, with a lower saddle, which this calculation left to the potential. Only hops between Si's own sites were tried, though in an alloy a path through another element's may be lower.", "On the potential's vacancy and saddle, r²SCAN found forces of 0.12 eV/Å (rms). Relaxing them in r²SCAN moved atoms by up to 0.20 Å. That took 1 step for the vacancy and 1 step for the saddle.", "The easiest path, which crosses the crystal along a, takes 0.57 eV, by a calculation that rests partly on structures which only the potential relaxed.", "In the supercell the potential has 0.47 eV for the saddle that limits its own easiest path, and on the same structures, with no atom moved, a second potential, PET-OMat, has 0.56 eV.", "The search follows a limited number of forms and hops, and can miss a lower path. Of 5 candidate hops, 3 were followed to a saddle."]}, "run_times": {"this_property": ["The learned potential PET-MAD, relaxations and nudged elastic bands for a vacancy's hops (47 atoms, at least 3 paths, minima and saddles relaxed again with 287 atoms): 59 s on 16 vCPUs (Intel Xeon).", "The learned potential PET-MAD, finite-difference Hessian to precondition DFT's steps, 3 runs (47 atoms): 43 to 52 s each on 4 vCPUs (AMD EPYC), summing to 2.4 min.", "r²SCAN single point, 6 runs (47 atoms, 105 k-points): 62 to 83 s each on 16 vCPUs, summing to 7.0 min.", "Together these used 2.3 vCPU-hours."]}}